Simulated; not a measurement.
{"formula": "KCuPO4", "space_group": "P2_1", "property": "electric field gradients and quadrupole couplings", "method": {"name": "r²SCAN+U (U = 3 eV on Cu)", "program": "dft", "known_error": "In our tests on 74 crystals, none a known magnet or with a U, 83 quadrupole couplings lay typically 10% from the measured ones, but small ones can be far off, and in four salts with nearly degenerate d orbitals Fe's Mössbauer splittings were mostly 1.6 to 3 times too large."}, "notes": ["The gradients are for atoms at rest. Vzz is the tensor's principal value of largest size. A coupling is the size of eQVzz/h, for the isotope's tabulated quadrupole moment Q (Stone, IAEA, INDC(NDS)-0833, 2021). A site's number counts its element's sites in the structure's order.", "The gradients are those of the magnetic state, whose order, uneven filling of the orbitals or slight distortion can give a site a gradient or an asymmetry that the structure's symmetry forbids. Where it makes a site's atoms differ, the largest is given. An NQR line leaves out the hyperfine field of that order, which would split it.", "The remaining notes are on the crystal's structure and ground state.", "A real form can lie above another if it is made at high pressure or temperature. DFT can also misrank two forms, as r²SCAN puts rutile above anatase, and hcp Co above bcc.", "In our tests on ten oxides and oxychlorides of divalent Cu, the gap in r²SCAN with a U missed measured ones by 0.4 eV on average, and was from 1.0 too narrow to 0.4 too wide.", "r²SCAN+U can choose the wrong magnetic order, or give one to a crystal that really has none."], "caution": "Some of these results are doubtful; see the notes after them.", "values": {"sites": {"K1": {"Vzz_1e21_V_per_m2": -2.15, "asymmetry": 0.93, "isotope": "39K", "quadrupole_coupling_size_MHz": 3.13, "highest_NQR_line_MHz": 1.77}, "K2": {"Vzz_1e21_V_per_m2": -2.53, "asymmetry": 0.26, "isotope": "39K", "quadrupole_coupling_size_MHz": 3.69, "highest_NQR_line_MHz": 1.87}, "Cu1": {"Vzz_1e21_V_per_m2": -15.0, "asymmetry": 0.2, "Vzz_axis": "at 77° to its shortest bond (to O)", "isotope": "63Cu", "quadrupole_coupling_size_MHz": 79.7, "highest_NQR_line_MHz": 40.1}, "Cu2": {"Vzz_1e21_V_per_m2": -19.1, "asymmetry": 0.52, "Vzz_axis": "at 86° to its shortest bond (to O)", "isotope": "63Cu", "quadrupole_coupling_size_MHz": 102, "highest_NQR_line_MHz": 53.1}, "P1": {"Vzz_1e21_V_per_m2": 3.18, "asymmetry": 0.51}, "P2": {"Vzz_1e21_V_per_m2": 0.44, "asymmetry": 0.48}, "O1": {"Vzz_1e21_V_per_m2": 8.44, "asymmetry": 0.22, "isotope": "17O", "quadrupole_coupling_size_MHz": 5.22, "highest_NQR_line_MHz": 1.55}, "O2": {"Vzz_1e21_V_per_m2": 8.77, "asymmetry": 0.59, "isotope": "17O", "quadrupole_coupling_size_MHz": 5.43, "highest_NQR_line_MHz": 1.54}, "O3": {"Vzz_1e21_V_per_m2": 10.3, "asymmetry": 0.26, "isotope": "17O", "quadrupole_coupling_size_MHz": 6.4, "highest_NQR_line_MHz": 1.9}, "O4": {"Vzz_1e21_V_per_m2": 9.24, "asymmetry": 0.34, "isotope": "17O", "quadrupole_coupling_size_MHz": 5.72, "highest_NQR_line_MHz": 1.68}, "O5": {"Vzz_1e21_V_per_m2": 10.1, "asymmetry": 0.3, "isotope": "17O", "quadrupole_coupling_size_MHz": 6.27, "highest_NQR_line_MHz": 1.85}, "O6": {"Vzz_1e21_V_per_m2": -7.53, "asymmetry": 0.97, "isotope": "17O", "quadrupole_coupling_size_MHz": 4.66, "highest_NQR_line_MHz": 1.24}, "O7": {"Vzz_1e21_V_per_m2": 9.19, "asymmetry": 0.36, "isotope": "17O", "quadrupole_coupling_size_MHz": 5.69, "highest_NQR_line_MHz": 1.67}, "O8": {"Vzz_1e21_V_per_m2": -8.43, "asymmetry": 0.73, "isotope": "17O", "quadrupole_coupling_size_MHz": 5.22, "highest_NQR_line_MHz": 1.44}}}, "structure": {"cell": {"a": 4.949, "b": 9.676, "c": 8.266, "beta": 92.84}, "sites": [["K", "2a", 0.2205, 0, 0.2669], ["K", "2a", 0.2367, 0.149, 0.7583], ["Cu", "2a", 0.2338, 0.7803, 0.9178], ["Cu", "2a", 0.3467, 0.379, 0.4072], ["P", "2a", 0.2639, 0.6908, 0.5619], ["P", "2a", 0.2487, 0.462, 0.0443], ["O", "2a", 0.0355, 0.2232, 0.4401], ["O", "2a", 0.0885, 0.3373, 0.9725], ["O", "2a", 0.147, 0.591, 0.9532], ["O", "2a", 0.1945, 0.4808, 0.2255], ["O", "2a", 0.3106, 0.5343, 0.5569], ["O", "2a", 0.4129, 0.773, 0.4323], ["O", "2a", 0.4451, 0.9426, 0.9781], ["O", "2a", 0.4218, 0.7476, 0.7212]], "relaxed_in": "r²SCAN+U (U = 3 eV on Cu)", "starting_structure": "a calculated one from the Open Quantum Materials Database"}, "ground_state": {"method": "r²SCAN+U", "program": "dft", "energy_above_hull_meV_per_atom": 9, "magnetic_order": "antiferromagnetic"}, "notes_on_the_results": {"notes": ["By Löwdin's projections, Cu1's d orbitals hold 9.23 electrons, and dxy + dx²−y² − (dxz + dyz)/2 − dz² is −0.69, with z along the axis of Vzz; Cu2's d orbitals hold 9.25 electrons, and dxy + dx²−y² − (dxz + dyz)/2 − dz² is −0.66, with z along the axis of Vzz. These counts move charge from anions to cations, so they compare only between sites with like neighbours, and to about 0.03 electron. A positive imbalance makes Vzz more positive, but uneven p orbitals, which aren't counted, often outweigh it.", "Where the asymmetry is near 1, Vzz's sign and axis say little.", "The remaining notes are on the crystal's structure and ground state.", "The crystal lies 9 meV per atom above another structure of this formula, a measured one (COD 8104472) in space group Pbca.", "The electrons with a U may settle in several states, and this is the lowest that a search found in this cell."]}, "run_times": {"this_property": ["r²SCAN+U single point with electric field gradients (56 atoms, 60 k-points, spin-polarised): 5.1 min on 16 vCPUs (AMD EPYC).", "r²SCAN+U single point (56 atoms, 60 k-points, spin-polarised): 8.9 min on 16 vCPUs (AMD EPYC).", "Together these used 3.8 vCPU-hours."]}}